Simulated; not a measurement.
{"formula": "Bi2P4O13", "space_group": "C2/c", "property": "point defect", "of": {"defect": "Pm on Bi's site"}, "method": {"name": "r²SCAN supercell at one k-point, searched from several starting structures in PBEsol, corrected for its size, and set against HSE06's band edges, with the 4f electrons of Pm held in the core, as many as Pm³⁺ has", "program": "VASP 6.6.1, with our DFT code for the band edges and the permittivity, and pydefect 0.10.1 for the correction", "known_error": "This sort of defect wasn't checked systematically, but donors' levels deeper than 0.1 eV were 0.4 eV from measured ones on average, and anion vacancies' 0.6 eV; any level at which the 4f shell of Pm gains or loses an electron is missing, and so is any charge that needs one; formation energies were 0.5 eV off for Schottky and Frenkel pairs, nearly all in halides, and a like calculation of neutral oxygen vacancies was 0.8 eV off."}, "notes": ["Charges from +2 to −2 were calculated, in a supercell of 114 atoms whose images lie 12.0 Å apart. There, at one mean-value k-point, away from Γ, VASP relaxed 16 defect structures with PBEsol, and then, with r²SCAN, the best at each charge that the defect held. A relaxation stops, often at its first step in the second functional, once it is predicted to gain under 4 meV more in the first or 8 meV in the second, and that gain is counted. One that runs out of steps may have up to 50 meV left. The size correction (after Kumagai and Oba) uses a static permittivity of 10.0 to 17.5 by axis.", "The band edges are HSE06's, by our DFT code, 6.3 eV apart. Aligned by the mean electrostatic potential, HSE06's valence-band top lies 0.78 eV below r²SCAN's, and its conduction-band bottom 0.23 eV above r²SCAN's, whose gap is 5.32 eV with the supercell's settings. These values leave out spin–orbit coupling, which narrows the ground state's gap by 1.00 eV. Unless it is said below, a deep level stays put while those edges move, so its depth changes by that edge's shift.", "An electron that might trap itself beside it wasn't sought. Only the nearest neighbours are listed, so longer bonds may be left out.", "The remaining notes are on the crystal's structure and ground state.", "With spin–orbit coupling a gap in r²SCAN is usually too narrow, so it needn't be nearer the real one than the gap without."], "caution": "Some of these results are doubtful; see the notes after them.", "structure": {"cell": {"a": 12.035, "b": 6.906, "c": 13.291, "beta": 106.4}, "sites": [["Bi", "8f", 0.1963, -0.0003, 0.0597], ["P", "8f", 0.0105, 0.3569, 0.3632], ["P", "8f", 0.2303, 0.4942, 0.1592], ["O", "4e", 0, 0.267, 0.25], ["O", "8f", 0.0018, 0.1941, 0.4343], ["O", "8f", 0.0966, 0.4994, 0.1569], ["O", "8f", 0.112, 0.4926, 0.3935], ["O", "8f", 0.1999, 0.0061, 0.7272], ["O", "8f", 0.2476, 0.1802, 0.9025], ["O", "8f", 0.249, 0.3276, 0.5988]], "relaxed_in": "r²SCAN", "starting_structure": "a measured one from the Crystallography Open Database"}, "values": {"stable_charges": null, "transition_levels": null, "formation_energy_with_fermi_level_at_valence_band_top_eV": null, "formation_energy_with_fermi_level_in_mid_gap_eV": null}, "ground_state": {"method": "r²SCAN", "program": "our DFT code", "energy_above_hull_meV_per_atom": 0, "magnetic_order": "none"}, "notes_on_the_results": {"notes": ["The defect's levels aren't settled, since at a charge of −1 a run didn't finish or didn't settle.", "The study goes on without counting those runs of the defect, so none of the numbers below is settled. As the Fermi level rises through the gap, the defect's charge goes from +1 to 0, then −1, then −2. (+1/0) lies 0.97 eV above the valence-band top and 5.36 eV below the conduction-band bottom: its hole traps itself on a single O (one with 1 P and 1 Pm neighbours). That comes from the closed shell's own orbital, counted from the band edge, which avoids the self-interaction that spreads such a carrier. This level moves with that edge, so HSE06's shift is no part of its depth. This study doesn't try the perfect crystal, which may trap a hole as deeply by itself. (0/−1) lies 5.64 eV above the valence-band top and 0.69 eV below the conduction-band bottom. (−1/−2) lies 5.71 eV above the valence-band top and 0.63 eV below the conduction-band bottom.", "At a charge of 0, it has 8 O at 2.33 to 2.59 Å, where Bi had 7 O at 2.21 to 2.76 Å. At a charge of −1, with one unpaired electron and 77% of the atoms' spin on one Bi, it has 8 O at 2.30 to 2.60 Å, where Bi had 7 O at 2.21 to 2.76 Å. At a charge of −2, it has 8 O at 2.29 to 2.61 Å, where Bi had 7 O at 2.21 to 2.76 Å, and 2 O atoms have moved 0.7 Å off their sites. At a charge of +1 the defect has the trapped hole. 69% of its orbital is on one O, with 21% on another O nearby. The first O's bond to P, of 1.48 Å, lengthens by 0.07 Å, and its bond to Pm, of 2.35 Å, lengthens by 0.21 Å. The O moves 0.20 Å relative to those neighbours.", "Formation energy, not settled: 0.03 eV with the Fermi level in mid-gap (−0.94 eV at the valence-band top and −1.29 eV at the conduction-band bottom), under the conditions of growth that favour the defect most, with chemical potentials, counted from the elements at 0 K, of −10.08 eV for Pm and −3.08 eV for Bi, in equilibrium with solid PmP₃O₉ (structure by analogy) and solid PmPO₄ (structure by analogy). Where the energy is below zero, the defect would form until it had moved the Fermi level.", "At a charge of +1 the defect can capture an electron from the conduction-band bottom, which frees 5.36 eV. Its luminescence isn't settled, since its levels aren't, so these numbers are only for information. The atoms then move, by 3.7 amu^½ Å in mass-weighted distance, and give 1.51 eV to phonons, so the emission peaks at 3.85 eV. Of that relaxation, 0.42 eV is the correction for the cell's size, mostly for the ions' polarisation beyond it. The motion and its forces are only those within the cell. By the forces that set off that motion, the phonons' mean energy is 83 meV, and so the Huang–Rhys factor is 18. That makes the band 0.84 eV wide at half its height in the cold, and 0.87 eV at 300 K. The two states' parabolas cross 2.5 eV up, which is the classical barrier to capture without light. Any error in HSE06's gap passes into these energies.", "At a charge of −1 at least one starting structure didn't settle, or rearranged the whole cell, and is left out. The 4f electrons of Pm are held in the core, so any band edge, level or trapping that they would bring is left out.", "The remaining notes are on the crystal's structure and ground state.", "Without spin–orbit coupling, a wide gap in r²SCAN of an oxide of Bi is typically within about 10% of the measured edge of absorption."]}, "run_times": {"this_property": ["Our DFT code, r²SCAN single point (38 atoms, 24 k-points): 23 s on 4 vCPUs (AMD EPYC).", "Our DFT code, r²SCAN single point (38 atoms, 72 k-points): 15 s on 16 vCPUs (AMD EPYC).", "Our DFT code, HSE06 single point with band energies (38 atoms, 15 k-points, bands at 5 k-points): 4.8 min on 16 vCPUs (AMD EPYC).", "Our DFT code, r²SCAN single point with band energies (38 atoms, 50 k-points, bands at 4 k-points): 34 s on 4 vCPUs (Intel Xeon 6975P-C).", "Our DFT code, r²SCAN DFPT Γ-point phonons, permittivity and Born charges with their ground state (38 atoms, 24 k-points, further k-points of its own for the field's response): 2.4 min on 16 vCPUs (AMD EPYC).", "pydefect, finite-size charge corrections, 21 runs: 2 to 7 s each on 4 vCPUs, summing to 64 s.", "Its runs, timed or not, include those on the perfect crystal, and any on an element, but not those behind its hull of competing phases."]}}